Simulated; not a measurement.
{"formula": "Dy2OS2", "space_group": "Pnma", "property": "point defect", "of": {"defect": "interstitial Dy"}, "method": {"name": "HSE06 supercell at one k-point, with the atoms held where r²SCAN left them after a search in PBEsol, and corrected for its size, with the 4f electrons of Dy held in the core, as many as Dy³⁺ has", "program": "VASP 6.6.1, with our DFT code for the band gap and the permittivities, and pydefect 0.10.1 for the correction", "known_error": "This sort of defect wasn't checked systematically, but donors' levels deeper than 0.1 eV were 0.3 eV from measured ones on average, and anion vacancies' 0.5 eV; any level at which the 4f shell of Dy gains or loses an electron is missing, and so is any charge that needs one."}, "notes": ["Charges from +3 to −1 were calculated, in a supercell of 80 atoms whose images lie 10.1 Å apart. There, at one mean-value k-point, away from Γ, VASP relaxed 14 defect structures with PBEsol, and then, with r²SCAN, the best at each charge that the defect held. A relaxation stops, often at its first step in the second functional, once it is predicted to gain under 4 meV more in the first or 8 meV in the second, and that gain is counted. One that runs out of steps may have up to 50 meV left. The size correction (after Kumagai and Oba) uses a static permittivity of 15.3 to 18.1 by axis.", "Each charge's spin was chosen at a k-point that splits degenerate levels, and in PBEsol unless another came close there, so a higher one may be the true one. Only its likeliest places were calculated, so a lower one may have been missed. Only the nearest neighbours are listed, so longer bonds may be left out.", "The remaining notes are on the crystal's structure and ground state.", "Dy is calculated as trivalent, with its 4f electrons held in the core, so their moment and levels are left out. Its PAW file is pslibrary's, regenerated with an added f projector that was set by agreement with VASP.", "The gap in r²SCAN is usually too narrow, but the 4f levels that are left out, above all Pr's and Tb's, can really lie inside a wide gap, and make the real one narrower still."], "caution": "Some of these results are doubtful; see the notes after them.", "structure": {"cell": {"a": 15.536, "b": 3.796, "c": 6.727}, "sites": [["Dy", "4c", 0.0408, 0.25, 0.2054], ["Dy", "4c", 0.1645, 0.25, 0.7557], ["O", "4c", 0.0307, 0.25, 0.8689], ["S", "4c", 0.3187, 0.25, 0.5454], ["S", "4c", 0.4004, 0.25, 0.0133]], "relaxed_in": "r²SCAN", "starting_structure": "a measured one from the Crystallography Open Database"}, "values": {"host_band_gap_eV": 3.13, "stable_charges": [3, 2, 1, 0], "transition_levels": [{"charges": "+3/+2", "above_valence_band_eV": 2.11, "below_conduction_band_eV": 1.02}, {"charges": "+2/+1", "above_valence_band_eV": 2.68, "below_conduction_band_eV": 0.45}, {"charges": "+1/0", "above_valence_band_eV": 3.0, "below_conduction_band_eV": 0.13}]}, "ground_state": {"method": "r²SCAN", "program": "our DFT code", "energy_above_hull_meV_per_atom": 12, "magnetic_order_without_4f_moments": "none"}, "notes_on_the_results": {"notes": ["VASP then ran HSE06 on five of the defect's structures and on the perfect cell, with the atoms held. Those are the states that were stable in r²SCAN or might become so, and the hybrid hasn't tested any other charge. The valence-band top is the perfect cell's highest level, moved by r²SCAN's step from its k-point to the true top, and the gap of 3.1 eV is HSE06's by our DFT code. The 4f electrons of Dy are held in the core, so any band edge, level or trapping that they would bring is left out.", "As the Fermi level rises through the gap, the defect's charge goes from +3 to +2, then +1, then 0. (+3/+2) lies 2.11 eV above the valence-band top and 1.02 eV below the conduction-band bottom. (+2/+1) lies 2.68 eV above the valence-band top and 0.45 eV below the conduction-band bottom. (+1/0) lies 3.00 eV above the valence-band top and 0.13 eV below the conduction-band bottom. No negative state was found to be stable in the gap (though the crossing (0/−1) lies only 0.29 eV inside the conduction band).", "Counting from the valence-band top, the study from r²SCAN's energies, in the same gap, has (+3/+2) at 2.12 eV; (+2/+1) at 2.69 eV; (+1/0) at 3.00 eV.", "At a charge of +3, it has 5 S at 2.51 to 2.66 Å and 1 Dy at 3.04 Å. At a charge of +2, with one unpaired electron and 73% of the atoms' spin on two Dy, it has 5 S at 2.60 to 2.73 Å and 1 Dy at 2.99 Å. At a charge of +1, with two unpaired electrons and 62% of the atoms' spin on two Dy, it has 5 S at 2.62 to 2.76 Å and 1 Dy at 2.97 Å. At a charge of 0, with three unpaired electrons and 40% of the atoms' spin on one Dy, it has 5 S at 2.63 to 2.81 Å and 3 Dy at 2.97 to 3.15 Å.", "In r²SCAN another spin lay about as low at a charge of +1 and 0. The hybrid wasn't run with that spin, so such a charge may be more stable than it seems here.", "HSE06 often makes so wide a gap too narrow, by a few tenths of an eV or, in the widest, by over 2 eV, so levels may lie further from one edge or both than is given, and one just inside the true gap may be missed.", "Another form of this crystal is 3 meV per atom lower, so this one may be unstable to a distortion that this supercell can't hold."]}, "run_times": {"this_property": ["Our DFT code, r²SCAN single point (20 atoms, 24 k-points): 19 s on 4 vCPUs (Intel Xeon).", "Our DFT code, HSE06 single point (20 atoms, 24 k-points): 2.0 min on 16 vCPUs (AMD EPYC).", "Our DFT code, r²SCAN single point with band energies (20 atoms, 64 k-points, bands at 4 k-points): 28 s on 4 vCPUs (Intel Xeon).", "Our DFT code, r²SCAN DFPT Γ-point phonons, permittivity and Born charges with their ground state (20 atoms, 40 k-points, 384-point k-mesh for the field's response in a reduced basis): 12 min on 16 vCPUs (AMD EPYC).", "pydefect, finite-size charge corrections, 21 runs: 1 to 3 s each on 4 vCPUs, summing to 40 s.", "Its runs, timed or not, include those on the perfect crystal, and the semilocal search for the defect's structures."]}}